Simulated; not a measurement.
{"film": "amorphous In–Ga–Zn oxide (In:Ga:Zn = 2:1:3)", "defect": "one added H", "method": "Plane-wave PAW DFT in VASP 6.6.1, with the potentials In_d, Ga_d_GW, Zn, O and H, at 450 eV, in a periodic amorphous cell of about 72 metal atoms, made self-consistent at the one k-point (¼, ¼, ¼). Each run begins with a rough one in PBEsol, which in a charged cell gives a BRMIX warning, as it starts from neutral atoms. Every run is a single point at a structure that r²SCAN relaxed in our DFT code, in a cell that a learned potential had quenched. A defect's structure is a minimum from a search about one site. It needn't be the lowest there, nor its charge the stable one. The cell has one defect for about 100 O, and a uniform background cancels any charge. Its O are matched to the perfect film's by the least movement, which also names any vacant site, and a distance from the defect is from the nearest of that site and its H. r²SCAN and LAK are meta-GGAs, and HSE06 is a screened hybrid. A shift is a core electron's binding energy, as XPS sees it, less its element's mean in the perfect cell. An initial-state shift has no hole, and is that of the depth of r²SCAN's 1s level, for the metals too. A shift with the hole comes from the cost in total energy of taking an electron from one atom's O 1s, In 3d, Ga 2p or Zn 2p shell and out of the cell, while the valence electrons relax, without spin, and the atoms and the other core electrons are held. That cost less the 1s level's depth is set against its mean over eight O, or two atoms of that metal, drawn at random from the perfect cell, and the difference is added to the initial-state shift. A defect's cell is aligned with the perfect one on the levels of the half of the atoms that lie furthest from the defect. The atoms described are any hydroxyl's O, the nearest metal to any H on metal and, where electrons are trapped, the nearby metal or pair of metals whose spheres gain most s electrons in r²SCAN. Beside an H, those must also match the metals that hold the electrons in our DFT code. If that leaves no O or no metal, the most changed one is added, which is that within 4 Å whose 1s level the defect moves most, up or down. In, Ga and Zn count as bonded to O within 2.65, 2.35 and 2.5 Å, and to H within 2.45, 2.2 and 2.25, and H to O within 1.3.", "film's_making": "The film is modelled by 7 cubic, periodic and stoichiometric cells of 162 atoms, with no surface and no hydrogen of their own. A learned potential cooled each from a melt, at 10 K/ps from 1,900 to 700 K, at no pressure. 3 more of this film's cells were dropped for beginning to crystallise. r²SCAN relaxed the cells to zero pressure, though a cube keeps a shear stress of about 1 GPa, and aged them: it put a vacancy (neutral, and +2) or a proton at each O, or a hydride beside each metal atom, relaxed, undid that and relaxed again, and kept any form that was over 0.04 eV lower with no O–O or metal–metal bond. A wider search can still find lower ones. A sputtered or ALD film isn't made so, and its structure may differ.", "known_errors": "An initial-state shift can have the wrong sign beside a defect: in our first 450 or so defects, r²SCAN's hole added 0.4 to 1.0 eV at a hydroxyl, and took 0.3 to 1.0 eV from a metal with trapped electrons, 0.2 ± 0.1 from a hydride's metal and 0.1 ± 0.2 from an O beside a vacancy. Beside a charged defect that was alone, with no free carriers, the shifts would be roughly 0.2 eV higher for each positive charge and lower for each negative one, which can be 100% of them, and that isn't added. The few drawn atoms leave the zero of the shifts with a hole unsure by about 0.04 eV, or 8% of a shift of 0.5 eV. In five defects' cells, a cutoff of 600 eV or four k-points moved r²SCAN's shifts by at most 0.01 eV, or 2% of their mean size. Between gases, such shifts were within about 5% of those of PySCF with all electrons, though each metal had only two or three gases. No larger cell was tried, and no second code has repeated a film.", "lab_check": "Against hydroxyls' measured O 1s shifts in eight crystalline hydroxides and oxyhydroxides, r²SCAN's were 14% (0.16 eV) off on average, mostly too small, which passes our bar of 25%. LAK's and HSE06's were 12% off. In amorphous InGaZnO₄, ZnGa₂O₄ and ZnAl₂O₄, seven separations of O 1s from a metal's line, less the same in that metal's own oxide, were 92% (0.23 eV) off in r²SCAN, which misses that bar, though the sources themselves scatter by 0.1 to 0.3 eV. The shifts of metal–metal bonds in GaSe and InSe had the right sign and were 33% too small, but are too few for a test. No shift at a vacancy or a hydride was checked.", "series": "XPS shifts: added H atoms in amorphous In–Ga–Zn oxide (In:Ga:Zn = 2:1:3)", "cell": {"name": "cell 3, site 74", "atoms_with_no_defect": "In24 Ga12 Zn36 O90", "side_Å": 12.69, "film's_density_g/cm³": 6.06}, "charge": "+1", "hydrogen_is": "a hydroxyl", "atoms_within_4_Å_of_the_defect_or_described_below,_by_their_numbers_in_this_cell,_xyz_in_Å": "H 162: 0.00 0.00 0.00; O 91: -0.02 -0.01 0.97; O 132: 0.51 -0.52 -1.98; Ga 26: -0.60 1.84 1.59; In 18: 1.47 -1.94 -0.63; O 87: -0.46 -2.64 -0.04; O 74: 0.18 2.82 0.11; Ga 30: -1.03 0.19 -2.64; Zn 55: 1.64 -0.15 2.35; In 20: -0.64 -2.07 1.94; O 104: -2.48 -0.26 -1.53; O 138: -2.38 1.31 1.48; Zn 65: -1.88 -2.13 -1.23; O 109: 2.38 -1.93 1.23; O 106: 2.92 1.13 1.11; O 118: 0.47 1.45 3.08; Zn 62: -3.31 0.94 -0.18; Zn 51: 3.37 0.63 -0.67; O 116: -0.94 2.00 -2.87; O 94: 2.47 2.21 -1.48; O 97: 3.11 -1.08 -1.55; In 9: 2.21 3.00 0.62; Zn 66: 1.99 -0.78 -3.26; In 0: 0.73 3.05 -2.33; O 101: 0.74 -1.70 3.45", "atoms": [{"line": "O 1s of atom 91", "is": "a hydroxyl's O", "neighbours_(and_how_many_O_each_metal_has)": "Ga at 2.04 Å (5 O), Zn at 2.17 Å (6 O), In at 2.36 Å (5 O); H at 0.972 Å", "from_the_defect_Å": 0.97, "in_the_perfect_film": "Ga at 1.98 Å (5 O), Zn at 2.02 Å (6 O), In at 2.22 Å (5 O), In at 2.30 Å (6 O)", "moved_from_there_Å": 0.24, "initial-state_shift_in_r²SCAN_eV": 0.95, "of_which_the_change_from_the_perfect_film_eV": 1.25, "shift_with_the_hole_eV": {"r²SCAN": 1.58, "LAK": 1.74, "HSE06": 1.59}}, {"line": "In 3d of atom 18", "is": "the most changed metal within 4 Å", "neighbours": "O at 2.07, 2.07, 2.12, 2.13 and 2.19 Å; nearest metal Zn at 2.92 Å", "from_the_defect_Å": 2.51, "in_the_perfect_film": "O at 2.12, 2.12, 2.13, 2.15, 2.29 and 2.30 Å; nearest metal Zn at 2.98 Å", "moved_from_there_Å": 0.47, "initial-state_shift_in_r²SCAN_eV": 0.13, "of_which_the_change_from_the_perfect_film_eV": 0.36, "shift_with_the_hole_eV": {"r²SCAN": 0.11, "LAK": 0.1, "HSE06": 0.14}}], "other_atoms_within_4_Å": {"columns": "the atom (and its neighbours), its distance from the defect in Å, its initial-state shift in r²SCAN, and the change in that from the perfect film, in eV", "rows": ["O 132 (InGaZn) 2.11 0.29 0.29", "Ga 26 (5 O) 2.51 0.14 0.03", "O 87 (In3Zn) 2.68 0.42 0.34", "O 74 (In2GaZn) 2.83 0.41 0.05", "Ga 30 (4 O) 2.84 0.17 0.13", "Zn 55 (6 O) 2.87 -0.67 0.22", "In 20 (5 O) 2.91 0.21 0.30", "O 104 (GaZn3) 2.92 0.74 0.03", "O 138 (Ga2Zn) 3.10 0.43 -0.02", "Zn 65 (4 O) 3.10 -0.09 0.09", "O 109 (In2Zn2) 3.30 -0.04 0.41", "O 106 (InZn3) 3.32 0.23 0.15", "O 118 (Ga2Zn) 3.43 -0.13 0.12", "Zn 62 (4 O) 3.44 0.18 -0.01", "Zn 51 (4 O) 3.50 0.08 0.08", "O 116 (In2Ga) 3.62 0.14 0.04", "O 94 (In3Zn) 3.63 -0.01 0.04", "O 97 (In2Zn2) 3.64 0.18 0.25", "In 9 (5 O) 3.77 0.07 0.07", "Zn 66 (4 O) 3.90 0.26 0.10", "In 0 (5 O) 3.90 0.23 -0.01", "O 101 (In2Zn2) 3.91 -0.42 0.23"]}, "initial-state_shifts_in_r²SCAN_of_the_cell's_89_O_other_than_a_hydroxyl's": {"mean_change_from_the_perfect_film_of_the_12_within_4_Å_eV": 0.16, "greatest_eV": {"here": 0.74, "at_the_same_sites_in_the_perfect_film": 0.71}, "number_over_+0.8_eV": {"here": 0, "at_the_same_sites_in_the_perfect_film": 0}}, "rough_addition_to_the_shifts_beside_the_defect_if_it_were_alone,_with_no_background_or_free_carriers,_as_a_point_charge_in_the_film's_calculated_static_permittivity_eV": 0.18, "mean_seconds_for_one_hole_on_16_vCPUs,_with_the_last_two_starting_from_r²SCAN's_orbitals": {"the start in PBEsol": 226, "r²SCAN": 380, "LAK": 470, "HSE06": 2548}, "run_times": ["r²SCAN ground state, with core levels and field gradients, in VASP, 2 runs (162 to 163 atoms): 406 to 637 s each on 16 vCPUs (AMD EPYC, Intel Xeon).", "single points with a core hole in r²SCAN, then LAK, then HSE06, in VASP, 2 runs (163 atoms): 3,572 to 3,682 s each on 16 vCPUs (AMD EPYC).", "LAK ground state, with core levels and field gradients, in VASP (163 atoms): 573 s on 16 vCPUs (AMD EPYC).", "HSE06 ground state, with core levels and field gradients, in VASP (163 atoms): 2,524 s on 16 vCPUs (AMD EPYC)."]}